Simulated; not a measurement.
{"formula": "Sr2CuTeO6", "space_group": "I4/m", "property": "phonon spectrum", "method": {"name": "harmonic phonons by finite displacements in r²SCAN", "program": "The DFT code for the forces and phonopy 4.13 for the interpolation, with our own scripts for the force constants and sums", "known_error": "In our tests of r²SCAN on magnetic insulators, mostly with a U, the highest optical frequency at Γ, without any longitudinal shift, was typically 1% from the measured one and at worst 35% (17 crystals), and the entropy, which lacks the spins' part, up to 22% too low (4)."}, "notes": ["The force constants are from frozen waves at 6 distinct wavevectors, on a superlattice that is at least 10 Å across.", "Its magnetic state has less symmetry than its space group, as has any distortion that comes with it, which can split modes, and where it makes two kinds of one named point, the softer is listed.", "The LO–TO splitting is from Born charges and ε∞ found by perturbation theory with PBEsol+U, on the crystal as relaxed in PBEsol+U, with a U of 7 eV on Cu, so the longitudinal modes and the highest frequency are less sure than the rest.", "The optical frequencies at Γ are without the shift of the longitudinal modes.", "The sums over the modes are given whether or not the crystal survives to each temperature, and leave out anharmonicity, thermal expansion and the spins' part.", "An instability between the calculated wavevectors could be missed, as could a weak one to a uniform strain.", "The Debye temperature is that of a Debye spectrum with the same mean frequency, and can lie far from the usual one, which rests on the sound waves.", "The dispersion's lines are in the reciprocal axes of the conventional cell, and run from Γ up to the wave that doubles the primitive cell. A point with * is interpolated, which is least sure for the lowest branches, and can make a real mode imaginary. At ζ = 0 the longitudinal modes have their shift for that direction. The moments make some equivalent directions unlike. Each line is only one of those, and its indices don't say which.", "Wavevectors q are in the reciprocal axes of the conventional cell.", "The values leave out spin–orbit coupling.", "The remaining notes are on the crystal's structure and ground state.", "r²SCAN can choose the wrong magnetic order, or give one to a crystal that really has none."], "caution": "The crystal's structure or ground state is in some doubt; see the notes after the results.", "values": {"has_imaginary_modes": false, "highest_frequency_cm-1": 727, "optical_frequencies_at_gamma_cm-1": [89, 89, 132, 142, 143, 148, 148, 158, 159, 229, 241, 242, 270, 304, 305, 350, 362, 362, 401, 402, 428, 548, 579, 639, 641, 641, 712], "highest_longitudinal_frequency_at_gamma_cm-1": 723, "frequencies_at_zone_boundary_cm-1": {"q = (1/2, 1/2, 0)": [65, 88, 102, 109, 110, 141, 150, 150, 161, 172, 176, 194, 224, 240, 264, 280, 321, 336, 350, 367, 378, 412, 441, 462, 570, 636, 639, 639, 684, 705], "q = (1/2, 0, 1/2)": [69, 85, 101, 105, 119, 125, 154, 156, 159, 169, 181, 195, 203, 230, 262, 287, 291, 324, 362, 371, 387, 396, 435, 451, 600, 601, 614, 622, 704, 727], "q = (0, 0, 1)": [94, 94, 95, 96, 96, 131, 138, 138, 153, 187, 188, 188, 235, 242, 242, 278, 316, 317, 374, 375, 382, 382, 433, 446, 550, 644, 644, 653, 656, 720]}, "dispersion_cm-1": {"(ζ, 0, 0)": {"ζ = 0": [0, 0, 0, 89, 89, 132, 143, 148, 149, 158, 159, 159, 229, 241, 264, 270, 304, 311, 350, 362, 401, 402, 428, 442, 548, 579, 639, 641, 712, 723], "ζ = 1/2*": [68, 84, 99, 113, 125, 131, 138, 150, 167, 169, 187, 187, 208, 231, 272, 282, 288, 329, 358, 362, 389, 405, 431, 449, 587, 600, 614, 642, 702, 724], "ζ = 1": [94, 94, 95, 96, 96, 131, 138, 138, 153, 187, 188, 188, 235, 242, 242, 278, 316, 317, 374, 375, 382, 382, 433, 446, 550, 644, 644, 653, 656, 720]}, "(ζ, ζ, 0)": {"ζ = 0": [0, 0, 0, 89, 89, 132, 143, 148, 149, 158, 159, 159, 229, 241, 264, 270, 304, 311, 350, 362, 401, 402, 428, 442, 548, 579, 639, 641, 712, 723], "ζ = 1/4*": [42, 75, 105, 115, 119, 127, 129, 144, 146, 158, 179, 182, 222, 230, 271, 274, 298, 322, 355, 358, 394, 421, 422, 450, 569, 596, 639, 639, 702, 718], "ζ = 1/2": [65, 88, 102, 109, 110, 141, 150, 150, 161, 172, 176, 194, 224, 240, 264, 280, 321, 336, 350, 367, 378, 412, 441, 462, 570, 636, 639, 639, 684, 705]}, "(0, 0, ζ)": {"ζ = 0": [0, 0, 0, 89, 89, 132, 142, 143, 148, 149, 158, 229, 234, 241, 242, 270, 304, 305, 362, 362, 401, 402, 424, 428, 548, 579, 641, 641, 699, 712], "ζ = 1/2*": [50, 51, 93, 114, 117, 118, 138, 138, 151, 155, 155, 205, 239, 243, 243, 274, 311, 311, 366, 366, 395, 396, 428, 437, 549, 611, 642, 643, 678, 721], "ζ = 1": [94, 94, 95, 96, 96, 131, 138, 138, 153, 187, 188, 188, 235, 242, 242, 278, 316, 317, 374, 375, 382, 382, 433, 446, 550, 644, 644, 653, 656, 720]}}, "density_of_states": {"bin_width_cm-1": 40, "percent_of_modes": [0, 4, 12, 14, 10, 6, 7, 4, 5, 9, 4, 4, 0, 0, 4, 8, 1, 5, 2]}, "mean_frequency_cm-1": 316, "mean_frequency_by_element_cm-1": {"Sr": 131, "Cu": 203, "Te": 260, "O": 405}, "debye_temperature_of_the_mean_frequency_K": 606, "widest_gap_cm-1": 86, "branch_groups": [{"branches": 18, "range_cm-1": [0, 336], "kinetic_energy_percent": {"O": 40, "Sr": 33, "Cu": 16, "Te": 11}}, {"branches": 6, "range_cm-1": [348, 462], "kinetic_energy_percent": {"O": 85, "Te": 13}}, {"branches": 6, "range_cm-1": [548, 727], "kinetic_energy_percent": {"O": 95}}], "zero_point_energy_meV_per_atom": 58.7, "vibrational_free_energy_meV_per_atom": {"50 K": 58, "100 K": 57, "200 K": 45, "298 K": 26, "600 K": -71, "1000 K": -256}, "vibrational_entropy_J_per_K_mol_atoms": {"50 K": 1.6, "100 K": 6.2, "200 K": 15.3, "298 K": 22.6, "600 K": 38.0, "1000 K": 50.2}, "isochoric_heat_capacity_J_per_K_mol_atoms": {"50 K": 3.8, "100 K": 9.6, "200 K": 16.6, "298 K": 20.0, "600 K": 23.4, "1000 K": 24.4}, "isochoric_specific_heat_at_298_K_J_per_g_K": 0.433, "mean_on_site_force_constant_N_per_m": {"Sr": 104, "Cu": 181, "Te": 722, "O": 188}, "rms_displacement_along_one_axis_at_298_K_Å": {"Sr": 0.087, "Cu": 0.074, "Te": 0.059, "O": 0.097}, "rms_displacement_along_one_axis_at_0_K_Å": {"Sr": 0.041, "Cu": 0.04, "Te": 0.028, "O": 0.06}, "rms_displacement_by_axis_at_298_K_Å": {"Sr": {"c": 0.096, "perpendicular to c": 0.082}, "Cu": {"c": 0.091, "perpendicular to c": 0.063}, "Te": {"c": 0.064, "perpendicular to c": 0.056}, "O": {"c": 0.111, "perpendicular to c": 0.089}}}, "measured": ["Measured: Debye temperature 381 K (polycrystal, calorimetric, T^3 term of the heat capacity below 10 K).", "Measured: highest zone-centre phonon 750.6 cm⁻¹ (polycrystal, 295 K, Raman)."], "structure": {"cell": {"a": 5.415, "c": 8.564}, "sites": [["Sr", "4d", 0, 0.5, 0.25], ["Cu", "2a", 0, 0, 0], ["Te", "2b", 0, 0, 0.5], ["O", "4e", 0, 0, 0.2762], ["O", "8h", 0.2017, 0.3025, 0]], "relaxed_in": "r²SCAN", "starting_structure": "a measured one from the Crystallography Open Database"}, "ground_state": {"method": "r²SCAN", "program": "dft", "energy_above_hull_meV_per_atom": 0, "magnetic_order": "antiferromagnetic"}, "notes_on_the_results": {"notes": ["The zone's boundary is listed only where a wave doubles the cell. The softest mode there has 53% of its kinetic energy on O and 47% on Sr. O moves furthest.", "The forces are those of its calculated antiferromagnetic order at 0 K.", "The remaining notes are on the crystal's structure and ground state.", "Without a U, the gap in r²SCAN of a compound with moments on an open d shell can be several times too narrow."]}, "run_times": {"this_property": ["r²SCAN single point, 92 runs (spin-polarised): from 12 s (20 atoms, 108 k-points) to 70 s (40 atoms, 54 k-points) on 16 vCPUs (AMD EPYC), summing to 52 min.", "PBEsol+U single point, 4 runs (20 atoms, spin-polarised): from 11 s (36 k-points) to 14 s (30 k-points, light settings) on 4 vCPUs (AMD EPYC), summing to 48 s.", "PBEsol+U single point (20 atoms, 150 k-points, spin-polarised): 12 s on 16 vCPUs (AMD EPYC).", "PBEsol+U search for the lowest filling of the orbitals, 2 runs (20 atoms, 16 k-points, spin-polarised, light settings): 8 s each on 4 vCPUs (AMD EPYC).", "PBEsol+U relaxation (20 atoms, 36 k-points, spin-polarised, 5 steps): 11 s on 16 vCPUs (AMD EPYC).", "PBEsol+U single point with band energies, 2 runs (20 atoms, 150 k-points, spin-polarised): 15 s (bands at 42 k-points) and 22 s (bands at 88 k-points) on 16 vCPUs (AMD EPYC).", "PBEsol+U DFPT permittivity and Born charges with their ground state (20 atoms, 72 k-points, 288-point k-mesh for the field's response in a reduced basis, spin-polarised): 4.9 min on 16 vCPUs (AMD EPYC).", "phonopy, phonon spectrum and thermal properties from given force constants (10 atoms): 4 s on 4 vCPUs (AMD EPYC).", "phonopy, phonon density of states from given force constants (10 atoms): 2 s on 4 vCPUs (AMD EPYC).", "phonopy, phonon dispersion from given force constants (10 atoms): 1 s on 4 vCPUs (AMD EPYC).", "Together these used 16 vCPU-hours."]}}